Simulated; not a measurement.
{"formula": "Cs2Cu2ZrS4", "space_group": "C222", "property": "Bader charges", "method": {"name": "r²SCAN+rVV10, with Bader's analysis of the density", "program": "our DFT code", "known_error": "In our tests on over 100 crystals, our DFT code's and VASP's mean charges of an element differed by 0.01 e in the median, and by about 0.3 e at most, in perchlorates, where our DFT code's match a calculation with all the electrons."}, "notes": ["A Bader charge is not an oxidation state: in a salt it's usually smaller, and in an alloy it also counts how the atoms share the space.", "Our own script averages the atoms' charges, and gives any maximum of the density on a bond between two like atoms of a non-metal or metalloid to those atoms.", "The remaining notes are on the crystal's structure and ground state.", "r²SCAN+rVV10 puts Cu's and Ag's filled d levels too high, so such a compound's gap is typically 0.6 to 1.1 eV too narrow, and can close."], "values": {"mean_charges_e": {"Cs": 0.8, "Cu": 0.42, "Zr": 1.92, "S": -1.09}, "mean_basin_volumes_Å3": {"Cs": 34.3, "Cu": 14.7, "Zr": 13.7, "S": 29.3}}, "structure": {"cell": {"a": 5.738, "b": 13.876, "c": 5.742}, "sites": [["Cs", "4k", 0.25, 0.25, 0.2625], ["Cu", "2a", 0, 0, 0], ["Cu", "2c", 0.5, 0, 0.5], ["Zr", "2b", 0, 0.5, 0], ["S", "8l", 0.2512, 0.4078, 0.7501]], "relaxed_in": "r²SCAN+rVV10", "starting_structure": "a calculated one, made by putting other elements into a structure from the Materials Project or the Crystallography Open Database and relaxing it with the learned potential PET-OMat"}, "ground_state": {"method": "r²SCAN+rVV10", "program": "our DFT code", "energy_above_hull_meV_per_atom": 44, "magnetic_order": "none"}, "run_times": {"this_property": ["Our DFT code, r²SCAN+rVV10 single point with Bader charges (9 atoms, 160 k-points): 42 s on 4 vCPUs (Intel Xeon)."]}}